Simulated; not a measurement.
{"formula": "FrMn2F6", "space_group": "Fd-3m", "property": "magnetocrystalline anisotropy and orbital moments", "method": {"name": "r²SCAN with spin–orbit coupling, by second variation with a local stand-in for r²SCAN's exchange–correlation kernel in the spins' response", "program": "dft", "known_error": "On 20 ferromagnetic metals in our tests, given their measured structures and orders, it had the measured easy direction for 15 and the anisotropy constant within a factor of two for 10, but another order can reverse its sign."}, "notes": ["These values belong to the calculated collinear order, which may well not be the real one, and another order would have others.", "The finest k-mesh has 125 points, with 166 empty bands and a smearing of 0.1 eV.", "By its cubic symmetry the crystal has no anisotropy of second order.", "The remaining notes are on the crystal's structure and ground state.", "Nearly all the compounds of Fr from which the hull is built are copies of like elements' compounds, so a missing competing phase is likelier than usual.", "r²SCAN+U can choose the wrong magnetic order, or give one to a crystal that really has none."], "caution": "The crystal's structure or ground state is in some doubt; see the notes after the results.", "structure": {"origin_choice": 2, "cell": {"a": 10.627}, "sites": [["Fr", "8a", 0.125, 0.125, 0.125], ["Mn", "16d", 0.5, 0.5, 0.5], ["F", "48f", 0.4341, 0.125, 0.125]], "relaxed_in": "r²SCAN+U (U = 1.7 eV on Mn)", "starting_structure": "a guess, made by putting other elements into another crystal's structure, with its cell estimated from like compounds, by learned potentials and a fit to DFT's volumes"}, "values": {"anisotropy_constant_MJ_per_m3": null}, "ground_state": {"method": "r²SCAN+U", "program": "dft", "energy_above_hull_meV_per_atom": 0, "magnetic_order": "ferromagnetic", "kind_of_order_is_decided_in_this_method": false}, "notes_on_the_results": {"notes": ["None of the figures below is given as a value, since it is an oxide or a halide that comes out as a metal, which is often false and then spoils the anisotropy.", "Spin–orbit coupling is added to the collinear state by second variation. In r²SCAN the spin moments within atomic spheres are Mn 3.83, F 0.05 μB. This calculation leaves out the U, so its moments and gap differ from the ground state's. The net spin moment gives μ₀M = 0.70 T.", "Orbital moments within atomic spheres, in second variation, with the spins along a, and positive where parallel to the atom's spin: Mn −0.012 μB.", "The remaining notes are on the crystal's structure and ground state.", "The Mn ions lie on a symmetry axis and, by a rough count from the net moment, may have their d level partly filled, and no run started from a Jahn–Teller distortion that alternates from ion to ion. So r²SCAN+U could have missed a gap that needs such a distortion, or an order of the orbitals or charges.", "The crystal comes out as a metal with its U, which suits insulators: a U favours moments, and an order of charges or orbitals that would open a gap can be missed."]}, "run_times": {"this_property": ["r²SCAN single point with force-theorem magnetic anisotropy (18 atoms, 5×5×5 k-mesh, spin-polarised): 44 s on 16 vCPUs (Intel Xeon)."]}}